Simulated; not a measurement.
{"formula": "Mg4RhZn3", "space_group": "P4/mmm", "property": "optical response and colour of a metal", "method": {"name": "r²SCAN", "program": "dft", "known_error": "In our tests on 21 metals, its reflectance near 633 nm missed the measured one by 4 percentage points in the median, but by 19 to 28 in copper, TiN and AuAl₂, and in an earlier test by 38 in VN."}, "notes": ["The spectrum is that of independent particles, without local fields or spin–orbit coupling. The free electrons' damping isn't calculated, but taken as 0.1 eV. The transitions between bands are smeared by 0.1 eV, and their lifetimes, which would smooth peaks and dips, are left out.", "A reflectance is a flat surface's at normal incidence, and the colour is that of its mirror reflection in daylight. They and ε are means over polarisations. The film is free-standing and has that mean ε, and the sunlight is AM1.5G. The sphere is far smaller than the wavelength, and a value for a range is a mean over photon energy. The dip is the lowest clear local minimum from 390 to 750 nm, and its place is only rough.", "The lowest plasmon is taken as the first energy at which ε₁ rises through zero with an ε₂ under 2, or under 5 if that zero is sharp. The strongest peak of energy loss can lie far higher. Over 8 eV ε₁ often grazes zero, so the plasmon can be many eV wide, and another zero could have counted. Its energy hasn't been tested against measurement."], "values": {"unscreened_plasma_energy_of_free_electrons_eV": 6.55, "least_unscreened_plasma_energy_over_polarisations_eV": 6.27, "polarisation_of_plasmon_and_onset": "none, as they are those of the mean ε", "lowest_plasmon_eV": 12.6, "interband_onset_eV": null, "reflectance_percent": {"450 nm": 71, "550 nm": 72, "633 nm": 80, "650 nm": 81}, "permittivity_at_633_nm": {"ε1": -21, "ε2": 15}, "dip_in_reflectance": {"wavelength_nm": 490, "reflectance_percent": 68}, "interband_ε2": {"0.5 eV": 82, "0.75 eV": 67, "1 eV": 53, "1.25 eV": 46, "1.5 eV": 34, "2 eV": 13, "3 eV": 9.3, "5 eV": 4.1}, "plasmonic_quality_−ε1/ε2_at_633_nm": 1.5, "colour_CIELAB": {"L*": 89, "a*": 4, "b*": 2, "C*": 5}, "sunlight_absorbed_by_an_opaque_piece_percent": 22, "daylight_through_a_10_nm_film_percent": 24, "width_of_hyperbolic_range_eV": 0.0, "absorption_of_a_small_sphere_in_water_um2_per_um3": {"400 to 700 nm": 13, "700 to 1350 nm": 2.3}, "mean_interband_ε2_from_800_to_2500_nm": 55}, "structure": {"cell": {"a": 4.474, "c": 6.544}, "sites": [["Mg", "4i", 0, 0.5, 0.2397], ["Rh", "1a", 0, 0, 0], ["Zn", "1b", 0, 0, 0.5], ["Zn", "1c", 0.5, 0.5, 0], ["Zn", "1d", 0.5, 0.5, 0.5]], "relaxed_in": "r²SCAN", "starting_structure": "a calculated one from the Alexandria database"}, "ground_state": {"method": "r²SCAN", "program": "dft", "energy_above_hull_meV_per_atom": 81, "magnetic_order": "none"}, "notes_on_the_results": {"notes": ["The free electrons' plasma energy is 6.55 eV (6.7 across c and 6.3 along c). With the transitions between bands, the lowest plasmon lies at 12.60 eV, where the mean ε₁ rises through zero and ε₂, with the free electrons' part, is 0.61.", "The mean ε₂ of the transitions between bands is already over 1 at 0.3 eV, the lowest energy that is looked at, so no onset is given. A clear window, in which it stays under 1 just above the plasmon, is looked for only where the plasmon lies under 5 eV.", "The absorption of a small sphere of it in water has no strong, clear peak between 0.5 and 5 eV, but rises to 126 μm² per μm³ by 5 eV. The sphere's plasmon needs ε₁ near −3.5 and a small ε₂."]}, "run_times": {"this_property": ["r²SCAN single point with independent-particle optics (8 atoms, 490 k-points, 245-point k-mesh for the optics, 93 bands, k·p interpolation between the k-points): 46 s on 4 vCPUs (AMD EPYC)."]}}